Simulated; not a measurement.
{"formula": "Ru2TaSn", "space_group": "I4/mmm", "property": "magnetic moments under pressure", "method": {"name": "r²SCAN, from cells of slightly less and more volume with the shape and atoms relaxed, at 0 K", "program": "dft", "known_error": "In our tests of r²SCAN on three strongly magnetic metals, the net moment's fall with pressure was within 12% of the measured one in two of them, but three times too small in YFe₂, and in 29 crystals whose d ln m/d ln V was 1 or more, another meta-GGA found no magnetic order in half, and typically differed by a factor of two in the rest."}, "notes": ["The values leave out spin–orbit coupling.", "The remaining notes are on the crystal's structure and ground state.", "The magnetic orders were compared without spin–orbit coupling, which is strong on Ru, and can change which is lowest.", "r²SCAN can give a metal moments that are too large, or that the real one lacks, and can choose the wrong order."], "caution": "The crystal's structure or ground state is in some doubt; see the notes after the results.", "structure": {"cell": {"a": 4.567, "c": 6.159}, "sites": [["Ru", "4d", 0, 0.5, 0.25], ["Ta", "2a", 0, 0, 0], ["Sn", "2b", 0, 0, 0.5]], "relaxed_in": "r²SCAN", "starting_structure": "a calculated one from the Open Quantum Materials Database"}, "values": {"log_moment_slope_with_log_volume": 1.91, "hydrostatic_bulk_modulus_GPa": 235}, "ground_state": {"method": "r²SCAN", "program": "dft", "energy_above_hull_meV_per_atom": 26, "magnetic_order": "antiferromagnetic", "kind_of_order_is_decided_in_this_method": false}, "notes_on_the_results": {"notes": ["With 2% less and more volume (steps of 0.02 in ln V), and the shape and atoms relaxed, in the same magnetic order, the pressure changes by +4.92 and −4.48 GPa, which is a bulk modulus of 235 GPa. Each 1% of volume changes a by 0.35% and c by 0.30%.", "The integral of the spin density's size, which is 0.32 μB per atom, changes by −3.75% when squeezed and by +3.91% when stretched, so d ln m/d ln V is 1.91.", "The remaining notes are on the crystal's structure and ground state.", "The crystal's relaxation began in space group Fm-3m with 4 atoms in the primitive cell, and didn't keep that symmetry.", "The crystal lies 26 meV per atom above another structure of this formula, one from OQMD in space group I4/mmm too, with much the same sites.", "The magnetic order is undecided, since the lowest states are too close to rank with confidence."]}, "run_times": {"this_property": ["r²SCAN relaxation in a fixed cell, 7 runs (8 atoms, 720 k-points, spin-polarised, 1 step): 7 to 25 s each on 16 vCPUs, summing to 1.8 min."]}}